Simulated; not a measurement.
{"formula": "LiZr3In4", "space_group": "P4/mmm", "property": "electric field gradients and quadrupole couplings", "method": {"name": "r²SCAN", "program": "dft", "known_error": "In our tests on 74 crystals, 83 quadrupole couplings of various elements lay typically 10% from the measured ones, and within 25% four times in five, though small ones can be far off."}, "notes": ["The gradients are for atoms at rest. Vzz is the tensor's principal value of largest size. A coupling is the size of eQVzz/h, for the isotope's tabulated quadrupole moment Q (Stone, IAEA, INDC(NDS)-0833, 2021). A site's number counts its element's sites in the structure's order.", "Spin–orbit coupling is left out, which can move the gradients at and beside In. In our tests it moved some heavy elements' by next to nothing, and Bi's in Bi₂Se₃ by over half."], "caution": "Some of these results are doubtful; see the notes after them.", "values": {"sites": {"Li": {"Vzz_1e21_V_per_m2": 0.02}, "Zr1": {"Vzz_1e21_V_per_m2": 5.96, "asymmetry": 0.0, "isotope": "91Zr", "quadrupole_coupling_size_MHz": 25.3, "highest_NQR_line_MHz": 7.6}, "Zr2": {"Vzz_1e21_V_per_m2": 5.71, "asymmetry": 0.0, "isotope": "91Zr", "quadrupole_coupling_size_MHz": 24.3, "highest_NQR_line_MHz": 7.3}, "In1": {"Vzz_1e21_V_per_m2": -4.15, "asymmetry": 0.0, "Vzz_axis": "along c", "isotope": "115In", "quadrupole_coupling_size_MHz": 77.5, "highest_NQR_line_MHz": 12.9}, "In2": {"Vzz_1e21_V_per_m2": -13.1, "asymmetry": 0.0, "Vzz_axis": "along c", "isotope": "115In", "quadrupole_coupling_size_MHz": 245, "highest_NQR_line_MHz": 40.8}}}, "structure": {"cell": {"a": 3.217, "c": 16.198}, "sites": [["Li", "1a", 0, 0, 0], ["Zr", "1b", 0, 0, 0.5], ["Zr", "2g", 0, 0, 0.2347], ["In", "2h", 0.5, 0.5, 0.1041], ["In", "2h", 0.5, 0.5, 0.3675]], "relaxed_in": "r²SCAN", "starting_structure": "a calculated one from the Alexandria database"}, "ground_state": {"method": "r²SCAN", "program": "dft", "energy_above_hull_meV_per_atom": 4, "magnetic_order": "none"}, "notes_on_the_results": {"notes": ["By Löwdin's projections, In1's p orbital along the axis of Vzz holds 0.87 electrons, and the two across it 0.77 each on average; In2's p orbital along the axis of Vzz holds 0.93 electrons, and the two across it 0.73 each on average. These counts move charge from anions to cations, so they compare only between sites with like neighbours, and to about 0.03 electron. In our tests an imbalance of under 0.2 electron followed the gradient poorly.", "At Li, Zr1 and Zr2, a coarser mesh of k-points may change the gradient by up to a quarter, or by 0.04 × 10²¹ V/m² where it is small.", "At Li the asymmetry comes out as 0.00, and 7Li's coupling and highest NQR line as 0.024 and 0.012 MHz. Only Vzz is given as a value, and it shows only that the gradient is near zero, since in a metal so small a one may be mostly the k-mesh's noise."]}, "run_times": {"this_property": ["r²SCAN single point with electric field gradients (8 atoms, 2,352 k-points): 13 s on 16 vCPUs (Intel Xeon).", "r²SCAN single point with electric field gradients (8 atoms, 1,176 k-points): 27 s on 4 vCPUs (Intel Xeon).", "r²SCAN single point (8 atoms, 484 k-points): 15 s on 4 vCPUs (Intel Xeon).", "Together these used 6.3 vCPU-minutes."]}}